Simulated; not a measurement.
{"formula": "Co(VO)2(PO4)2", "space_group": "P2_1/c", "property": "surface energy and band edges", "of": {"face": "(0 1 0)", "terminations": ["CoO3 (out of CoO4), with P at 0.89 Å beneath it as cut", "O (out of CoO4), with P at 0.84 Å beneath it as cut"]}, "method": {"name": "r²SCAN+U (U = 2.3 eV on Co and 1 eV on V) on a slab", "program": "dft"}, "notes": ["The cut shares one plane's atoms unevenly between the two sides, and a face that ends in a whole plane can have very different values.", "The cut breaks 6.5 V–O (1.91 to 2.04 Å), 4.3 Co–O (2.06 to 2.08 Å) and 2.2 P–O (1.55 Å) bonds per nm², for the two new faces together.", "The slab's two sides differ, so its energy and stress are their means, and any pair of numbers is in the order of the terminations.", "In the slab, the orbitals that have a U started from the crystal's own filling. The free atoms were slightly shaken. The outer ions' other fillings weren't searched, and one may lie lower.", "The slab is bare and stoichiometric. A learned potential (PET-OMat) chose its cut and starting positions, from which r²SCAN+U relaxed it, with its middle held.", "The remaining notes are on the crystal's structure and ground state.", "In our tests on oxides, the gap in r²SCAN with a U missed measured ones by 0.5 eV on average, and was about as often too wide as too narrow.", "r²SCAN+U can choose the wrong magnetic order, or give one to a crystal that really has none."], "caution": "Some of these results are doubtful; see the notes after them.", "structure": {"cell": {"a": 7.289, "b": 7.304, "c": 7.356, "beta": 119.97}, "sites": [["Co", "2a", 0, 0, 0], ["V", "4e", 0.2623, 0.2228, 0.4611], ["P", "4e", 0.252, 0.6234, 0.249], ["O", "4e", 0.0538, 0.7489, 0.1452], ["O", "4e", 0.2274, 0.0027, 0.9058], ["O", "4e", 0.2358, 0.1609, 0.2328], ["O", "4e", 0.2658, 0.5083, 0.0849], ["O", "4e", 0.4406, 0.7512, 0.3601]], "relaxed_in": "r²SCAN+U (U = 2.3 eV on Co and 1 eV on V)", "starting_structure": "a calculated one from the Materials Project", "slab": {"atoms": 120, "thickness_A": 14.6, "surface_cell": {"a": 7.29, "b": 12.74, "gamma": 90.3}}}, "values": {"mean_surface_energy_J_per_m2": null, "ionisation_energy_eV": null, "electron_affinity_eV": null}, "ground_state": {"method": "r²SCAN+U", "program": "dft", "energy_above_hull_meV_per_atom": 0, "magnetic_order": "antiferromagnetic"}, "notes_on_the_results": {"notes": ["The slab, or the cell that it's set against, may not have kept the crystal's state of spins and orbitals. So its figures are unreliable, and none is given as a value."], "on_the_method": {"known_error": "None applies, since it gives no value."}}, "run_times": {"this_property": ["The learned potential PET-OMat, first guess at the structure, which DFT may not use (60 atoms): 10 s on 4 vCPUs (AMD EPYC).", "The learned potential PET-OMat, screening and relaxations of candidate slabs, 7 runs: from 8 s (at most 96 atoms) to 35 min (at most 200 atoms, 10 faces) on 16 vCPUs (AMD EPYC), summing to 57 min.", "r²SCAN+U single point, 19 runs (spin-polarised): from 24 s (60 atoms, 4 k-points, cell with vacuum) to 11 min (180 atoms, 6 k-points, cell with vacuum) on 16 vCPUs (AMD EPYC), summing to 60 min.", "r²SCAN+U single point (120 atoms, 64 k-points, spin-polarised, cell with vacuum): 22 min on 32 vCPUs (AMD EPYC).", "r²SCAN+U relaxation in a fixed cell, 11 runs (spin-polarised): from 1.9 min (60 atoms, 24 k-points, 6 steps) to 24 min (120 atoms, 6 k-points, cell with vacuum, 14 steps) on 16 vCPUs (AMD EPYC), summing to 2.3 h.", "r²SCAN+U single point with band energies, 4 runs (spin-polarised): from 22 s (60 atoms, 12 k-points, bands at 1 k-point) to 14 min (180 atoms, 6 k-points, bands at 17 k-points, cell with vacuum) on 16 vCPUs (AMD EPYC), summing to 33 min.", "HSE06 single point with band energies (60 atoms, 12 k-points, bands at 4 k-points, spin-polarised): 2.6 min on 32 vCPUs (AMD EPYC).", "HSE06 single point, with its SCF unconverged, 3 runs (120 atoms, 2 k-points, spin-polarised, cell with vacuum): 19 to 35 min each on 32 vCPUs (AMD EPYC), summing to 76 min.", "HSE06 single point (120 atoms, 2 k-points, spin-polarised, cell with vacuum): 4.8 h on 32 vCPUs (AMD EPYC).", "HSE06 single point (60 atoms, 4 k-points, spin-polarised, cell with vacuum): 3.1 h on 16 vCPUs (AMD EPYC).", "Together these used 334 vCPU-hours.", "These runs were for 6 cuts of its faces together."]}}